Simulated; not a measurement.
{"formula": "AlSb", "crystal": "AlSb", "space_group": "F-43m", "property": "how much a point defect lowers the lattice thermal conductivity", "of": {"defect": "Sn on Sb's site", "site": "4c (0.25, 0.25, 0.25)", "charge": -1, "unpaired_electrons": 0, "guest's_distance_from_that_site_in_r²SCAN_Å": 0.01, "masses_amu": {"Sn": 118.7, "Sb": 121.8}, "1e20_per_cm3_as_percent_of_the_atoms": 0.3}, "series": ["Defects on Sb's site in AlSb, at a charge of −1, as scatterers of heat", "Sn on Sb's site in AlSb, at each charge, as a scatterer of heat", "Sn on Sb's site in different crystals, at a charge of −1, as a scatterer of heat"], "method": {"programs": "VASP 6.6.1 for the forces, phono3py 4.13 for three-phonon scattering and the Boltzmann equation, FourPhonon 1.3 for four-phonon scattering, and our own scripts for the sum over the three lowest branches, isotope scattering (by Tamura's formula), relaxations, force constants and T-matrix", "steps": ["The defect's spin and starting structure were taken from a separate search of ours in VASP, among several structures. By that search's energies in r²SCAN+rVV10, set against HSE06's band edges, this is its stable charge for Fermi levels from 0.28 to 1.76 eV above the valence-band top, in a gap of 1.76 eV.", "It was relaxed in r²SCAN in supercells of 64 and 216 sites, and from r²SCAN's structure in HSE06 and in PBEsol in 64, each at that method's own lattice constants, in a uniform background charge. Since one k-point can distort a defect in the small supercell, r²SCAN relaxed it there with 4 symmetric ones, and the force that one alone then leaves was taken out of the other two methods' relaxations. Its distances and stretching constants are given for the large supercell in r²SCAN, and for the small one in the other two.", "In each of those, force constants were calculated for the guest and its first neighbours, and for any far-moved or spin-bearing atoms and their neighbours, by moves of ±0.02 Å, with symmetry used for equivalent atoms. In r²SCAN's small supercell that was done for the nearest 17 atoms, out to about the second neighbours, and every method takes the outer ones' part from there. HSE06 and PBEsol take the change from the small supercell to the large one from r²SCAN. Further out, to about 12 Å, the change in the force constants comes from the defect's strain and the pure crystal's third-order constants.", "Each phonon's rate of scattering is the T-matrix's, which holds to all orders for one defect in an endless crystal (after Mingo and others, 2010). It's averaged over the defect's orientations, multiplied by the concentration, and added to the phonon's other rates. A rate that is given for a frequency is a weighted mean over the phonons within about 12% of it, each scaled to it as the fourth power (or within about 20% and as the square, for the pure crystal's). So near a sharp resonance it can be far from the rate at that very frequency. Mass and bonds interfere, so their separate parts don't add up to the whole. A resonance here is a frequency at which one scattering channel's phase shift rises through an odd multiple of π/2, where that channel scatters as strongly as it can. It may be sharp or very broad, and is counted only if the shift goes on by at least 0.1π before it falls back. The shifts are found with the crystal's spectrum smoothed over about 0.2% of its highest frequency, so a resonance that needs a sharper feature of that spectrum, such as a flat band's edge, isn't counted. In 200 tests on coarser grids of frequencies and wavevectors, 96% gave the same result within 3%. In the others the lowest resonance moved by up to 60%, or was found on only one grid.", "The pure crystal was relaxed in each method, at 0 K and with no thermal expansion. HSE06's was relaxed in r²SCAN with the hybrid's change in the forces and stress added, as found in a supercell of 64 atoms.", "Its harmonic force constants come from moving each atom by ±0.02 Å, in r²SCAN in a supercell of 216 atoms. HSE06's and PBEsol's are those, plus the method's own difference from r²SCAN in 64 atoms. Each supercell has one k-point, away from Γ, and a cutoff of 420 eV. The dipoles' long-range part has VASP's Born charges in PBEsol, and the electronic permittivity in r²SCAN from our DFT code. It's multiplied by 1.05 in HSE06 and 0.91 in PBEsol, as fitted to their distant force constants.", "Its third- and fourth-order constants were fitted to the forces in small, randomly shaken supercells, in r²SCAN and in PBEsol. HSE06 has no fit of its own. It takes r²SCAN's, with the third order multiplied by 1.04, the ratio of the two methods' cubic forces in one shaken supercell.", "The conductivity is the lattice's alone, with three-phonon, four-phonon and natural isotope scattering, and is a mean over directions unless one is named. Relaxation times were summed over a mesh of 29,791 wavevectors, except in the three lowest branches, which our own script summed over 6,000 distinct ones that crowd towards Γ. There the three- and four-phonon rates are interpolated, with the three-phonon ones near Γ calculated on meshes two and four times as fine. For longer waves than were calculated, both are taken to fall as the square of the frequency. What the full solution of the Boltzmann equation adds to the relaxation times' result was taken from a mesh of 9,261 wavevectors, and the tunnelling between branches was added."], "known_error": "This method missed our pass mark against measurements at 300 K. For 11 impurities that give few free carriers, r²SCAN's added thermal resistivity is typically off by a factor of 1.6, either way, where the mark was 1.5. The worst three are off by 2.5 to 3, and the conductivity itself typically by 22%. Of 21 pairs of their samples that differ clearly, 15 are in the right order. A twelfth impurity gave no result. It's much worse for dopants that give free carriers. For five in Si, 3C-SiC and GaN, the measured added resistivity is typically four times r²SCAN's, and can be far more, probably because the carriers' own scattering is left out. So these values aren't those of a crystal with that many free carriers. The change in the force constants is cut off beyond the nearest atoms, in every method alike. Against r²SCAN's own forces for a frozen sound wave, on ten dopants, that put the bonds' part of the scattering off by about 10% in the middle of the acoustic band, and by a typical factor of 1.5 (2.7 at worst) at the lowest frequencies tested, either way. Against published calculations of 12 defects, r²SCAN's added resistivity is within 40% for nine. For three shallow dopants it's about two to four times smaller than theirs, which we haven't explained."}, "results": {"r²SCAN": {"mean_conductivity_at_300_K_without_free_carriers_W_per_m_K": {"pure": 62.6, "1e17 per cm³": 62.6, "1e18 per cm³": 62.5, "1e19 per cm³": 61.2, "1e20 per cm³": 52.7, "1e21 per cm³": 32.1}, "defects_per_cm3_that_lower_it_by": {"a tenth": 5.3e+19, "half": "over 1e21"}, "with_1e20_defects_per_cm3": {"fall_at_300_K_percent": 16, "added_thermal_resistivity_at_300_K_m_K_per_kW": 3.0, "conductivity_at_300_K_with_part_of_the_scattering_W_per_m_K": {"the change of mass alone": 62.4, "the change of the bonds alone": 51.9}, "other_conductivities_W_per_m_K": {"at 200 K": {"pure": 104, "with_defects": 80.6}, "at 400 K": {"pure": 42.9, "with_defects": 38.0}, "at 600 K": {"pure": 25.1, "with_defects": 23.4}, "with boundaries that limit free paths to 20 nm, at 300 K": {"pure": 6.33, "with_defects": 5.69}, "with boundaries that limit free paths to 100 nm, at 300 K": {"pure": 17.9, "with_defects": 15.2}, "with boundaries that limit free paths to 1000 nm, at 300 K": {"pure": 42.6, "with_defects": 35.1}}, "below_which_half_of_the_heat_is_carried_by_relaxation_times_at_300_K": {"frequency_THz": {"pure": 1.9}, "free_path_nm": {"pure": 350}}, "mean_scattering_rates_of_phonons_at_300_K_per_ns": {"0.5 THz": {"by_the_defects": 0.0045, "by_their_mass_alone": 4.3e-05, "by_their_bonds_alone": 0.0045, "in_the_pure_crystal": 1.5}, "1 THz": {"by_the_defects": 0.082, "by_their_mass_alone": 0.00089, "by_their_bonds_alone": 0.083, "in_the_pure_crystal": 2.8}, "1.5 THz": {"by_the_defects": 1.3, "by_their_mass_alone": 0.0095, "by_their_bonds_alone": 1.5, "in_the_pure_crystal": 8.6}, "2 THz": {"by_the_defects": 12, "by_their_mass_alone": 0.054, "by_their_bonds_alone": 13, "in_the_pure_crystal": 19}, "3 THz": {"by_the_defects": 12, "by_their_mass_alone": 0.084, "by_their_bonds_alone": 12, "in_the_pure_crystal": 14}}}, "lowest_resonance": "none up to 3.7 THz, below which over 90% of the pure crystal's heat is carried", "the_guest's_neighbours": [{"to": "4 Al", "distance_Å": 2.63, "stretching_constant_eV_per_Å2": 6.0}], "Sb's_neighbours_in_the_pure_crystal": [{"to": "4 Al", "distance_Å": 2.68, "stretching_constant_eV_per_Å2": 5.0}], "principal_stiffnesses_against_moving_that_atom_alone_eV_per_Å2": {"Sn": [9.6, 9.6, 9.6], "Sb in the pure crystal": [9.1, 9.1, 9.1]}}, "PBEsol": {"mean_conductivity_at_300_K_without_free_carriers_W_per_m_K": {"pure": 40.7, "1e17 per cm³": 40.7, "1e18 per cm³": 40.6, "1e19 per cm³": 40.1, "1e20 per cm³": 36.0, "1e21 per cm³": 23.8}, "defects_per_cm3_that_lower_it_by": {"a tenth": 8.4e+19, "half": "over 1e21"}, "with_1e20_defects_per_cm3": {"fall_at_300_K_percent": 11, "added_thermal_resistivity_at_300_K_m_K_per_kW": 3.2, "conductivity_at_300_K_with_part_of_the_scattering_W_per_m_K": {"the change of mass alone": 40.6, "the change of the bonds alone": 35.8}, "other_conductivities_W_per_m_K": {"at 200 K": {"pure": 68.7, "with_defects": 57.2}, "at 400 K": {"pure": 28.0, "with_defects": 25.7}, "at 600 K": {"pure": 16.6, "with_defects": 15.8}, "with boundaries that limit free paths to 20 nm, at 300 K": {"pure": 5.02, "with_defects": 4.53}, "with boundaries that limit free paths to 100 nm, at 300 K": {"pure": 12.2, "with_defects": 10.5}, "with boundaries that limit free paths to 1000 nm, at 300 K": {"pure": 25.9, "with_defects": 22.3}}, "below_which_half_of_the_heat_is_carried_by_relaxation_times_at_300_K": {"frequency_THz": {"pure": 1.3}, "free_path_nm": {"pure": 400}}, "mean_scattering_rates_of_phonons_at_300_K_per_ns": {"0.5 THz": {"by_the_defects": 0.0079, "by_their_mass_alone": 5.4e-05, "by_their_bonds_alone": 0.0079, "in_the_pure_crystal": 1.7}, "1 THz": {"by_the_defects": 0.16, "by_their_mass_alone": 0.0012, "by_their_bonds_alone": 0.16, "in_the_pure_crystal": 3.1}, "1.5 THz": {"by_the_defects": 7.0, "by_their_mass_alone": 0.019, "by_their_bonds_alone": 8.0, "in_the_pure_crystal": 17}, "2 THz": {"by_the_defects": 20, "by_their_mass_alone": 0.069, "by_their_bonds_alone": 20, "in_the_pure_crystal": 35}, "3 THz": {"by_the_defects": 4.7, "by_their_mass_alone": 0.039, "by_their_bonds_alone": 4.9, "in_the_pure_crystal": 35}}}, "lowest_resonance": "none up to 3.3 THz, below which over 90% of the pure crystal's heat is carried", "the_guest's_neighbours": [{"to": "4 Al", "distance_Å": 2.62, "stretching_constant_eV_per_Å2": 6.0}], "Sb's_neighbours_in_the_pure_crystal": [{"to": "4 Al", "distance_Å": 2.67, "stretching_constant_eV_per_Å2": 5.0}], "principal_stiffnesses_against_moving_that_atom_alone_eV_per_Å2": {"Sn": [9.1, 9.1, 9.1], "Sb in the pure crystal": [8.7, 8.7, 8.7]}}}, "structure": {"host": {"cell_in_Å": {"r²SCAN": {"a": 6.184}, "PBEsol": {"a": 6.169}}, "sites_in_r²SCAN": [["Al", "4a", 0.0, 0.0, 0.0], ["Sb", "4c", 0.25, 0.25, 0.25]], "starting_structure": "a measured one from the Crystallography Open Database"}, "the_guest's_place_in_r²SCAN_as_fractions_of_the_cell": [0.249, 0.25, 0.25], "nearby_atoms_in_r²SCAN_in_Å_from_the_guest_with_x_along_a_and_y_in_the_plane_of_a_and_b": [["Sn", 0.0, 0.0, 0.0], ["Al", -1.51, -1.52, -1.52], ["Al", 1.51, 1.52, -1.52], ["Al", 1.52, -1.51, 1.51], ["Al", -1.51, 1.52, 1.51], ["Sb", -3.09, -3.09, -0.02], ["Sb", -3.09, 0.02, 3.09], ["Sb", 3.1, 3.09, -0.02], ["Sb", -3.09, -0.02, -3.1], ["Sb", 0.02, 3.1, -3.1], ["Sb", 3.1, -0.02, 3.09], ["Sb", 0.02, -3.09, 3.1], ["Sb", 3.1, -3.1, 0.02], ["Sb", -0.01, -3.1, -3.1], ["Sb", 3.1, 0.02, -3.09], ["Sb", -3.09, 3.1, 0.02], ["Sb", -0.01, 3.1, 3.1]]}, "notes": {"on all the methods": ["These values are for this defect alone, spread at random, with no clusters or precipitates. The higher concentrations may be far more than the crystal can dissolve.", "A charged defect comes with free carriers or with other defects that balance its charge, and their own scattering is left out, as is any heat that carriers conduct. For a shallow dopant, the free carriers can scatter more than the dopant does.", "The charge's pull on the ions is included only within the supercell. In 16 tests in r²SCAN, carrying it on to 11 Å by Coulomb's law typically raised the added resistivity by about 10% (from −4 to +21%), so it's probably a little low here, unless other charges screen that pull. The rates at the lowest frequencies typically rose by half, and at most nearly threefold, while some others fell. In 56 more tests it moved the lowest resonance by over 10% in about a tenth, and at most by a factor of two.", "Spin–orbit coupling is left out.", "In r²SCAN, the added resistivity at 1e20 per cm³ changes by 0.56% without the finest mesh of wavevectors, by relaxation times, and by 17% if the second neighbours' own force constants come from the strain alone. So the change in the bonds reaches far, and some of it probably lies beyond the atoms that were moved.", "The pure crystal's own force constants and scattering rates were calculated once beforehand, in 218 core-hours, which the runs below leave out.", "VASP prints its BRMIX warning once in a charged cell's first, rough run, since that starts from neutral atoms' density. That one is harmless."], "on PBEsol": ["Left free, it lost some of the symmetry of r²SCAN's structure in the small supercell, but gained only 2 meV by that. The single k-point lacks that symmetry too and is the likely cause, so it was relaxed again with the symmetry held, and that is the structure used."]}, "run_times": ["r²SCAN relaxation in VASP, 4 runs (64 to 216 atoms): 649 to 2,057 s each on 32 vCPUs (AMD EPYC, Intel Xeon).", "r²SCAN relaxation in VASP (64 atoms): 64 s on 16 vCPUs (AMD EPYC).", "r²SCAN force constants in VASP (64 atoms): 517 s on 16 vCPUs (Intel Xeon).", "the change in the force constants, and the supercell's stability, 4 runs: 1 to 2 s each on 4 vCPUs (AMD EPYC, Intel Xeon).", "r²SCAN force constants in VASP, 2 runs (216 atoms): 1,096 to 2,793 s each on 32 vCPUs (AMD EPYC, Intel Xeon).", "the T-matrix, and the Boltzmann equation in phono3py, 3 runs: 250 to 342 s each on 16 vCPUs (AMD EPYC, Intel Xeon).", "the scattering's phase shifts, for any resonances, 3 runs: 65 to 98 s each on 16 vCPUs (AMD EPYC).", "HSE06 relaxation in VASP (64 atoms): 850 s on 16 vCPUs (AMD EPYC).", "HSE06 force constants in VASP (64 atoms): 1,684 s on 16 vCPUs (Intel Xeon).", "PBEsol relaxation in VASP, 2 runs (64 atoms): 163 to 246 s each on 16 vCPUs (AMD EPYC, Intel Xeon).", "PBEsol force constants in VASP (64 atoms): 213 s on 16 vCPUs (AMD EPYC)."]}